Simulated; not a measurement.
{"formula": "Cs4Pa3NpS12", "space_group": "Im-3m", "property": "magnetic ground state among collinear orders", "method": {"name": "r²SCAN+rVV10", "program": "dft", "known_error": "On compounds of Ce, Yb and the actinides in our tests, it told rightly whether a magnet has a net moment or is an antiferromagnet in 29 of 41, and gave moments to 30 of 43 that have no magnetic order."}, "notes": ["The moments are spins alone, and a site's is that within a sphere whose radius is about 0.4 of its atom's shortest bond.", "A label such as S2 counts that element's sites, in the structure's order.", "Few compounds of Pa have been made, so a missing competing phase is likelier than usual.", "A partly filled 5f shell has several states in r²SCAN, and a calculation can end in one that is up to 0.1 eV per atom above the lowest, with another gap and another ranking of the magnetic orders.", "The moments on neptunium are the spins alone, without the orbital moment, which opposes the spin and is usually as large or larger. The real moments on neptunium, and their order, may be quite different, or they may vanish.", "r²SCAN puts the filled 5f levels of neptunium too high and the empty ones too low, so the real gap may be much wider than r²SCAN's."], "caution": "Some of these results are doubtful; see the notes after them.", "structure": {"cell": {"a": 10.504}, "sites": [["Cs", "8c", 0.25, 0.25, 0.25], ["Pa", "6b", 0, 0.5, 0.5], ["Np", "2a", 0, 0, 0], ["S", "12d", 0.25, 0, 0.5], ["S", "12e", 0.249, 0, 0]], "relaxed_in": "r²SCAN+rVV10", "starting_structure": "a calculated one from the Alexandria database"}, "values": {"magnetic_order": "antiferromagnetic", "kind_of_order_is_decided_in_this_method": false, "net_moment_μB_per_formula_unit": 0.0, "site_moments_μB": {"Np": [2.35, -2.35], "S2": [0.08, -0.08, 0.04, -0.04]}, "list_of_orders_from_another_structure_or_filling": [{"order": "parallel spins", "energy_meV_per_magnetic_atom": 0}, {"order": "spins opposed in half of the Np–Np pairs at 9.13 Å", "energy_meV_per_magnetic_atom": 25}, {"order": "the ground state's order (spins opposed in 1/4 of the Np–Np pairs at 9.13 Å)", "energy_meV_per_magnetic_atom": 234}, {"order": "spins opposed in all of the Np–Np pairs at 9.13 Å", "energy_meV_per_magnetic_atom": 526}]}, "ground_state": {"method": "r²SCAN+rVV10", "program": "dft", "energy_above_hull_meV_per_atom": 22}, "notes_on_the_results": {"notes": ["By their coarse meshes of k-points, the list's energies can be several meV off.", "The runs in the list of orders had another structure, spin state or filling of the orbitals than the ground state, so their energies don't measure the coupling of its spins.", "The magnetic order is undecided, since the states that were compared may fill their orbitals differently. The values are for the one that ends lowest. Spins are opposed in 1/4 of the Np–Np pairs at 9.10 Å and in 1/3 at 10.50 Å. The spins form (110) layers 7.4 Å apart, two up and two down. With its spins parallel, the net moment is 2.00 μB per formula unit, which counts the spin outside the spheres too.", "This is the lowest state found from nine collinear starts. The list's distances and energies, per Np, are from rougher runs with fewer k-points, on the structure to which parallel spins first relaxed. With the two compared states relaxed and with the full k-points, this state lies 161 meV per Np below parallel spins. The list leaves out the state without moments, which lies at +652.", "The starting structure's symmetry leaves electrons in a partly filled degenerate level, which this order's lower symmetry splits. Parallel spins weren't found with it split alike, so the difference between the two isn't a coupling of spins alone.", "Spin–orbit coupling, which the search of orders leaves out, splits an f shell's levels by itself, so the real crystal may gain nothing by distorting.", "In its magnetic order, a distortion shifts atoms by up to 0.03 Å, which is averaged out in the structure that is given. Before that averaging, Np has 6 S (4 at 2.60 and 2 at 2.65 Å).", "The spins lie far apart for so large a coupling. So the final difference probably comes from a distortion or a state that only one of the orders reached.", "Its bands and formation energy have no values with spin–orbit coupling, since the further runs for that didn't find the crystal's gap again, even without the coupling.", "The sizes of their spin moments in μB with the coupling, and in brackets without it, are: Np 0.70 to 2.18 (2.48), net 0.61 (0.00) per formula unit."]}}